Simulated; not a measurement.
{"formula": "AmS2Br2", "space_group": "C2/m", "property": "relaxed structure and formation energy", "method": {"name": "r²SCAN+rVV10", "program": "dft", "known_error": "On compounds of Pa to Cm in our tests, with or without rVV10, it missed over 50 measured formation enthalpies by 0.07 to 0.08 eV per atom and 147 volumes by 2.2% on average."}, "notes": ["DFT took every step of the relaxation. No distortion of lower symmetry was looked for, except any that an order of spins or orbitals brings, so the crystal may be unstable against one.", "The values with spin–orbit coupling rest on a further run, with no atom moved and the spins started along c. All the others leave it out. With Pa to Cm we haven't tested the coupling's effect on the formation energy against measurement, and it can differ much between functionals and between programs.", "The hull is built from a list of measured and predicted phases of these elements, in the same method. Most of those were relaxed by a learned potential and then loosely by DFT, which in a few left the potential's cell as it was.", "In our tests the cohesive energies of Th to Cm missed by up to 1 eV per atom.", "The density takes Am's mass number as 243.", "A label such as S1 counts that element's sites, in the structure's order.", "Our list of phases has no other structure of this formula, so none was compared.", "Nearly all the compounds of Am from which the hull is built are copies of like elements' compounds, so a missing competing phase is likelier than usual.", "A partly filled 5f shell has several states in r²SCAN, and a calculation can end in one that is up to 0.1 eV per atom above the lowest, with another gap and another ranking of the magnetic orders. In our tests against measurement, r²SCAN bound trivalent americium too weakly, by about 0.8 eV for each Am atom, and tetravalent by 0.4. So it can make americium divalent where it really isn't.", "The moments on americium are the spins alone, without the orbital moment. In trivalent americium, the usual kind, the orbital moment cancels the spin, so americium may really have no moment.", "Americium has no stable isotope, so this crystal is radioactive.", "Its gap is called direct or indirect in the zone of the magnetic cell, which is twice as large as the crystal's primitive cell and folds its bands. r²SCAN puts the filled 5f levels of americium too high and the empty ones too low, so the real gap may be much wider than r²SCAN's, as it was by 1.5 to 2 eV in our tests of three dioxides.", "With spin–orbit coupling a gap in r²SCAN+rVV10 is usually too narrow, so it needn't be nearer the real one than the gap without.", "r²SCAN+rVV10 can choose the wrong magnetic order, or give one to a crystal that really has none."], "caution": "Some of these results are doubtful; see the notes after them.", "structure": {"cell": {"a": 7.177, "b": 12.7, "c": 7.049, "beta": 112.06}, "sites": [["Am", "4g", 0, 0.1532, 0], ["S", "4i", 0.1409, 0, 0.3181], ["S", "4i", 0.3074, 0, 0.1454], ["Br", "8j", 0.2685, 0.3117, 0.2519]], "relaxed_in": "r²SCAN+rVV10", "before_relaxation": {"source": "a guess, made by putting other elements into another crystal's structure, with its cell estimated from like compounds, by learned potentials and a fit to DFT's volumes", "space_group": "C2/m", "cell": {"a": 7.462, "b": 13.135, "c": 7.557, "beta": 101.2}, "sites": [["Am", "4g", 0, 0.1489, 0], ["S", "4i", 0.0782, 0, 0.2788], ["S", "4i", 0.2728, 0, 0.1199], ["Br", "8j", 0.2261, 0.299, 0.231]]}}, "values": {"formation_energy_eV_per_atom": -1.243, "energy_above_hull_meV_per_atom": 84, "cohesive_energy_eV_per_atom": 3.59, "band_gap_eV": 0.28, "gap_is_direct": false, "least_direct_gap_eV": 0.39, "density_g_per_cm3": 5.21, "volume_Å3_per_atom": 29.77, "magnetic_order": "antiferromagnetic", "kind_of_order_is_decided_in_this_method": true, "net_moment_μB_per_formula_unit": 0.0, "formation_energy_with_spin_orbit_eV_per_atom": -1.266, "band_gap_with_spin_orbit_eV": 0.0, "dimensions_of_bonding": 2, "is_polar": false, "nearest_neighbours_Å": {"S–S": 2.0, "Am–S": 2.83, "Am–Br": 2.89}, "neighbours": {"Am": "4 S (2 at 2.83 and 2 at 2.85 Å) and 4 Br at 2.89 Å", "S1": "1 S at 2.00 Å and 2 Am at 2.85 Å", "S2": "1 S at 2.00 Å and 2 Am at 2.83 Å", "Br": "2 Am at 2.89 Å (98° apart)"}, "shortest_distances_of_other_pairs_Å": {"Am–Am": 3.89}, "lowest_mixture_of_other_formulas": [{"formula": "AmBr3", "space_group": "Cmcm", "share_of_atoms": 0.533, "formation_energy_eV_per_atom": -1.842, "structure_is_by_analogy": true}, {"formula": "S", "share_of_atoms": 0.267}, {"formula": "AmS2", "space_group": "P2_1/c", "share_of_atoms": 0.2, "formation_energy_eV_per_atom": -1.724, "structure_is_by_analogy": true}], "energy_above_that_mixture_meV_per_atom": 84}, "notes_on_the_results": {"notes": ["The crystal's relaxation moved far from the starting structure.", "Through its 4 S and 4 Br, Am shares a face with 1 Am, and edges with 2 Am.", "The strongest bonds, judged by their lengths, form layers, and the shortest contact between those is S–Br at 3.72 Å.", "The formation energy is relative to double hcp Am (antiferromagnetic in r²SCAN+rVV10, unlike the real metal), orthorhombic S₈ and solid Br₂.", "With spin–orbit coupling any gap is at most 0.05 eV."]}, "run_times": {"relaxation_and_ground_state": ["r²SCAN+rVV10 single point, 5 runs (10 atoms, spin-polarised): from 35 s (40 k-points, light settings) to 67 s (3×3×3 k-mesh) on 4 vCPUs (Intel Xeon), summing to 3.5 min.", "r²SCAN+rVV10 single point, 17 runs (spin-polarised): from 10 s (20 atoms, 18 k-points, light settings) to 1.8 min (20 atoms, 48 k-points, light settings) on 16 vCPUs, summing to 8.7 min.", "r²SCAN+rVV10 relaxation, 7 runs (spin-polarised): from 25 s (10 atoms, 135 k-points, 2 steps) to 10 min (20 atoms, 32 k-points, 17 steps) on 16 vCPUs, summing to 21 min.", "r²SCAN+rVV10 single point with band energies, 3 runs (20 atoms, spin-polarised): from 26 s (80 k-points, bands at 31 k-points) to 1.8 min (80 k-points, bands at 109 k-points) on 16 vCPUs, summing to 2.9 min.", "r²SCAN+rVV10+SOC single point with band energies (20 atoms, 24 k-points, bands at 13 k-points): 3.0 min on 16 vCPUs (AMD EPYC).", "Together these used 9.8 vCPU-hours."]}}